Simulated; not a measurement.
{"what": "the Si 2p and O 1s XPS lines at a defect", "defect": "a dangling bond on Si, backed by two Si and one O", "place": "0.8 Å into the Si from interface 2, Si(001) under SiO₂", "stack": "SiO₂ on Si(001) (model 3)", "series": ["XPS lines: the dangling bonds of one stack, in a stack of SiO₂ on Si(001) (model 3)", "XPS lines: the dangling bond left at site 111 in a stack of SiO₂ on Si(001) (model 3), and in stacks of the same bonding, by the channel's share of Ge", "XPS lines: the dangling bond left at site 111 in a stack of SiO₂ on Si(001) (model 3), and in stacks of the same bonding, by the stack's biaxial strain"], "model": "The clean cell has 208 atoms and is 10.9 × 10.9 Å in the plane. It repeats 18 Å of Si and 12 Å of amorphous SiO₂, with no vacuum. In the plane the Si has r²SCAN's lattice constant (a = 5.444 Å). The film is one small, fully bonded network of about 2.2 g/cm³, which stands in for the glass. The channel's atoms with one, two and three bonds to O number 2, 5 and 2 at interface 1, and 2, 5 and 0 at interface 2. The cell is one of 48 networks that were annealed by switching bonds under a model of springs, with six H atoms on chosen sorts of site. The learned potential PET-MAD relaxed the lowest, and r²SCAN chose among eight for a low energy, a clean gap, a small field in the channel and a usual density. The cell was aged until 47 anneals and pushes with PET-MAD proposed nothing that r²SCAN put 0.01 eV lower. r²SCAN then relaxed its atoms and its period. A real interface has many local structures, and this is only one. The disorder of so small a cell leaves a built-in field of about 0.5 V/nm in the film, in HSE06, which shifts its levels with depth.", "method": "XPS binding energies by ΔSCF in VASP 6.6.1, with plane waves to 420 eV and PAW potentials, in the screened hybrid HSE06, the meta-GGA r²SCAN and the GGA PBEsol, each self-consistent. A binding energy is the total energy with one core electron taken from one atom, less the ground state's, with the atoms held. The valence electrons relax about the hole. The hole is spherical and has no spin, and the other core electrons are frozen, so there are no multiplets, spin–orbit splittings, satellites or widths. The structures were relaxed beforehand in our DFT code's HSE06. The runs have the one k-point (¼, ¼, ¼). The electron leaves the cell, and the hole's periodic images are removed by this study's own solution of Komsa and Pasquarello's model, with the layers' calculated optical permittivities. That leaves a lone hole at its nearest interface, with the thick layer on each side going on for ever, and with any layer of under 8.5 Å between them as it is. No layer has free carriers. The defect has the lowest form that a search found near its site, from starts that were built by rule or proposed by learned potentials. It's named as it was built, and its bonds show what it became. Only a few of the added and near atoms have a hole. Most near ones were picked for a bond to an added atom or for the largest change of their potential in our DFT code, so they aren't typical. Each charge has the spin that a search for lower electronic states found in our DFT code, and keeps it with the hole. Of the charges that stayed at the defect, those given are up to three that HSE06 has lowest as the Fermi level crosses the gap of Si, with the one at its top, and the neutral one of a bare O vacancy. None under −4 was tried, and those over +4 only for some impurities and added protons. The defect's own images are removed by that model too, with static permittivities, and its cell is lined up with the clean stack at the far atoms. The PAW files are H, O and Si_GW. VASP's warning from BRMIX comes once, as a charged cell's run starts from neutral atoms' densities, and is harmless there. Where mixing didn't settle, a run went on by direct minimisation, and any error from FEXCP is that first try's.", "known_errors": "Against measurements, this study's HSE06 values (r²SCAN's at metals) were off on average by 0.32 eV (28.4%) in 55 shifts of atoms at interfaces or defects (with the right sign in 50 of the 51 of 0.3 eV or more), 0.33 eV (12.1%) in 16 shifts between layers (with the right sign in 16 of the 16 of 0.3 eV or more) and 0.42 eV (42% of a typical shift of 1 eV) in 38 lines counted from another element's or from a metal's Fermi level. Our marks are 25% with nine right signs in ten for each of the first two groups, and 0.5 eV for the third. By those, the first misses. Without GeO₂'s values, whose miss led us to change Ge's PAW file, the first group was 0.29 eV (26.6%) off, and the first misses. 49 more measured values have no calculated one. A measured peak's assignment to a bonding is itself often inferred, and some were measured on another shell, as Ga's and Ge's 3d. Of the shifts in the first two groups, Si's 36 were 0.20 eV (10.8%) off; O's 12 were 0.50 eV (32.1%) off. As a test of the frozen core, HSE06's shifts between gas molecules were set against all-electron ΔSCF in PySCF: Si 2p was, on average over 5 shifts, 0.26 eV (12%) too large; O 1s was, on average over 15 shifts, 0.02 eV (1%) off. In r²SCAN, a cell of twice the area moved six shifts in three clean stacks by up to 0.04 eV (4% of a shift of 1 eV), and a 4 × 4 mesh of k-points by up to 0.01. A shift between two layers includes this model's interface dipole. Its error can only be judged from the band offsets, which have the functional's own error too. In our DFT code's HSE06 its barrier for holes from Si into amorphous SiO₂, as a mean over its interfaces, is 0.69 eV (15%) under the median of 4 laboratories' measurements. Over this study's defects the size checks average 0.02, 0.03 and 0.07 eV at charges 0, ±1 and ±2 (about 9, 3 and 6% of the initial-state changes), though far-reaching forms have none. At ±3 and ±4, where few have one, the correction for the defect's images averages 0.4 eV (25%). No higher charge has one, so those are the least sure. ", "notes": ["An unpaired electron splits the lines of the atoms that it lies on, and the values are of the mean.", "No value is given where it wasn't run, as r²SCAN's hole had drawn electrons into an empty level. That is so in HSE06 for Si1 in charge +1 and Si1 in charge 0.", "No value is given where the hole pulls an empty level under the filled ones, and draws electrons into it, which sudden photoemission need not do. That is so in r²SCAN and PBEsol for Si1 in charge +1 and Si1 in charge 0.", "No value is given where the far atoms' levels don't move as a lone hole would move them, so that its images can't be removed. That is so in r²SCAN and PBEsol for O154 in charge +1."], "conventions": "A shift is positive where the binding energy is higher, and counts from a layer's mean line in the clean stack: Si 2p from that of the Si and O 1s from that of the amorphous SiO₂. A mean line is that of the layer's regular inner atoms, with their mean initial state and the mean screening of up to three of them. A shift's initial-state part is that of the core's Kohn–Sham level in the ground state, and its final-state part is the rest, which comes from how the hole is screened. Each binding energy is calculated as a difference from the same line in a gas, and put on an absolute scale by the measured Si 2p at 107.3 eV in SiH₄ (as given in Ozaki, arXiv:1607.05544, 2016) and O 1s at 539.9 eV in H₂O (as given in Huang, J. Chem. Theory Comput., 20, 7990, 2024). A shift uses no measured value. The valence edge of Si is its bulk's, at the layer's middle in the clean stack, in each functional's own bands, and a crystal's includes spin–orbit coupling. Its distance from this cell's last filled level is our DFT code's, with r²SCAN's for PBEsol. A measurement from the Fermi level is higher by that level's height over the edge. An IAO charge is an atom's charge in our DFT code's intrinsic atomic orbitals, in HSE06, without the hole. Atoms keep their numbers in the clean stack. A depth counts from the plane that divides two layers, which an interface's own atoms can lie on either side of. Both interfaces are Si(001) under SiO₂. Added atoms follow the last. A change is an atom's binding energy with the defect, less its own in the clean stack. Places in Å count from the defect's centre, with z across the layers. A size check is what a cell of twice the area, relaxed again, would add to a line's initial-state part, going by the potential at that atom in our DFT code's HSE06. The values don't include it.", "mean_lines_of_the_clean_stack": [{"line": "Si 2p", "layer": "Si", "inner_atoms": 72, "of_which_a_hole_counts_in_the_mean": 1, "shift_eV": "the zero", "Si 2p binding energy from the valence edge of Si, eV": {"HSE06": 99.15, "r²SCAN": 99.28, "PBEsol": 99.6}, "standard_deviation_of_their_initial_state_shifts_in_PBEsol_eV": 0.08, "slope_of_the_layer's_initial_state_shifts_along_z_in_PBEsol_eV_per_nm": -0.02, "part of the line that is screening by the other layers, in the continuum model, eV": 0.02}, {"line": "Si 2p", "layer": "amorphous SiO₂", "inner_atoms": 17, "of_which_a_hole_counts_in_the_mean": 3, "shift_eV": {"HSE06": 4.18, "r²SCAN": 4.29, "PBEsol": 3.9}, "Si 2p binding energy from the valence edge of Si, eV": {"HSE06": 103.33, "r²SCAN": 103.57, "PBEsol": 103.5}, "standard_deviation_of_their_initial_state_shifts_in_PBEsol_eV": 0.23, "slope_of_the_layer's_initial_state_shifts_along_z_in_PBEsol_eV_per_nm": 0.71, "part of the line that is screening by the other layers, in the continuum model, eV": -0.23}, {"line": "O 1s", "layer": "amorphous SiO₂", "inner_atoms": 27, "of_which_a_hole_counts_in_the_mean": 3, "shift_eV": "the zero", "O 1s binding energy from the valence edge of Si, eV": {"HSE06": 532.31, "r²SCAN": 532.62, "PBEsol": 532.79}, "standard_deviation_of_their_initial_state_shifts_in_PBEsol_eV": 0.16, "slope_of_the_layer's_initial_state_shifts_along_z_in_PBEsol_eV_per_nm": 0.71, "part of the line that is screening by the other layers, in the continuum model, eV": -0.23}], "the_same_atoms_in_the_clean_stack": [{"atom": "Si1", "place": "0.7 Å into the Si from interface 2", "bonds_angstrom": {"H111": 1.463, "O154": 1.638, "Si9": 2.335, "Si10": 2.348}, "iao_charge": 0.7, "Si 2p shift, eV": {"HSE06": 0.94, "r²SCAN": 0.99, "PBEsol": 0.83}, "parts_of_PBEsol's_shift_eV": {"initial_state": 0.23, "final_state": 0.6}}, {"atom": "O154", "place": "0.1 Å into the amorphous SiO₂ from interface 2", "bonds_angstrom": {"Si129": 1.612, "Si1": 1.638}, "bond_angles_degrees": [153], "iao_charge": -0.92, "O 1s shift, eV": {"HSE06": -1.0, "r²SCAN": -1.0, "PBEsol": -1.0}, "parts_of_PBEsol's_shift_eV": {"initial_state": -0.07, "final_state": -0.93}}], "with_the_defect": [{"charge": "+1", "net_spin_moment_mu_B": 0, "Fermi levels at which our DFT code's HSE06 has it lowest of the charges that stayed at the defect, in eV over the valence edge of Si where that layer comes nearest, in a gap of 1.13 eV": [0.0, 0.55], "place": "1.0 Å into the Si from interface 2", "atoms_with_a_hole": [{"atom": "Si1", "which": "0.0 Å from the defect's centre", "place": "1.0 Å into the Si from interface 2", "bonds_angstrom": {"O154": 1.591, "Si10": 2.298, "Si9": 2.316}, "bond_angles_degrees": [117, 120, 120], "iao_charge": 0.89, "size_check_eV": -0.01}, {"atom": "O154", "which": "1.6 Å from the defect's centre", "place": "0.3 Å into the amorphous SiO₂ from interface 2", "bonds_angstrom": {"Si1": 1.591, "Si129": 1.652}, "bond_angles_degrees": [164], "iao_charge": -0.86, "O 1s shift, eV": {"HSE06": -0.07}, "change_eV": {"HSE06": 0.94}, "size_check_eV": 0.0}], "near_atoms_angstrom": {"Si1": [0.0, 0.0, 0.0], "O154": [-0.58, -0.62, -1.34], "Si10": [1.66, -1.19, 1.05], "Si9": [-1.22, 1.58, 1.18], "O187": [2.27, 1.84, -1.34], "Si129": [-1.57, -1.26, -2.5], "Si19": [0.17, -2.47, 2.4], "Si22": [-2.52, 0.14, 2.5], "Si18": [2.98, 0.28, 2.37], "Si6": [-2.74, 2.66, -0.21], "Si17": [0.24, 2.99, 2.38], "O185": [-2.57, -2.27, -1.73], "O156": [-1.77, 3.11, -1.44], "Si4": [2.69, -2.78, -0.38], "O189": [-2.35, -0.02, -3.17], "O178": [1.12, 1.33, -3.63], "Si11": [-1.18, -3.81, 0.99]}, "PBEsol's initial-state changes of the near atoms' lines, with no hole, eV": {"Si1 2p": 1.75, "O154 1s": 1.21, "Si10 2p": 0.62, "Si9 2p": 0.78, "O187 1s": 0.55, "Si129 2p": 0.62, "Si19 2p": 0.45, "Si22 2p": 0.52, "Si18 2p": 0.35, "Si6 2p": 0.44, "Si17 2p": 0.32, "O185 1s": 0.52, "O156 1s": 0.35, "Si4 2p": 0.38, "O189 1s": 0.34, "O178 1s": 0.31, "Si11 2p": 0.29}}, {"charge": "0", "net_spin_moment_mu_B": 1, "hirshfeld_spins_in_dft's_HSE06": {"Si1": 0.53}, "Fermi levels at which our DFT code's HSE06 has it lowest of the charges that stayed at the defect, in eV over the valence edge of Si where that layer comes nearest, in a gap of 1.13 eV": [0.55, 1.13], "place": "0.8 Å into the Si from interface 2", "atoms_with_a_hole": [{"atom": "Si1", "which": "0.0 Å from the defect's centre", "place": "0.8 Å into the Si from interface 2", "bonds_angstrom": {"O154": 1.635, "Si10": 2.324, "Si9": 2.329}, "bond_angles_degrees": [109, 111, 117], "iao_charge": 0.55, "size_check_eV": -0.01}, {"atom": "O154", "which": "1.6 Å from the defect's centre", "place": "0.3 Å into the amorphous SiO₂ from interface 2", "bonds_angstrom": {"Si129": 1.612, "Si1": 1.635}, "bond_angles_degrees": [166], "iao_charge": -0.9, "O 1s shift, eV": {"HSE06": -1.04, "r²SCAN": -1.03, "PBEsol": -1.03}, "parts_of_PBEsol's_shift_eV": {"initial_state": 0.13, "final_state": -1.16}, "change_eV": {"HSE06": -0.04, "r²SCAN": -0.03, "PBEsol": -0.03}, "parts_of_PBEsol's_change_eV": {"initial_state": 0.2, "final_state": -0.23}, "size_check_eV": -0.01}], "near_atoms_angstrom": {"Si1": [0.0, 0.0, 0.0], "O154": [-0.76, -0.91, -1.12], "Si10": [1.41, -1.35, 1.26], "Si9": [-1.36, 1.29, 1.38], "O187": [2.28, 1.66, -1.17], "Si129": [-1.75, -1.51, -2.25], "O156": [-1.96, 2.94, -1.19], "Si19": [0.03, -2.68, 2.63], "Si17": [0.06, 2.76, 2.57], "Si6": [-2.88, 2.44, 0.06], "O178": [1.07, 1.14, -3.44], "Si18": [2.8, 0.05, 2.57], "Si22": [-2.67, -0.04, 2.74], "Si4": [2.51, -2.93, -0.12], "O189": [-2.53, -0.27, -2.95], "Si133": [2.51, 1.33, -2.74], "Si2": [2.91, 2.78, -0.13]}, "PBEsol's initial-state changes of the near atoms' lines, with no hole, eV": {"Si1 2p": 0.31, "O154 1s": 0.2, "Si10 2p": 0.0, "Si9 2p": 0.14, "O187 1s": 0.08, "Si129 2p": 0.06, "O156 1s": 0.02, "Si19 2p": -0.03, "Si17 2p": -0.01, "Si6 2p": 0.04, "O178 1s": 0.02, "Si18 2p": -0.01, "Si22 2p": 0.03, "Si4 2p": 0.0, "O189 1s": -0.04, "Si133 2p": 0.03, "Si2 2p": 0.01}}], "median minutes for one hole on 32 CPUs, with each functional starting from the last one's orbitals": {"PBEsol": 2.5, "r²SCAN": 3.3, "HSE06": 12.0}, "run_times": ["single points of the ground state in VASP, in PBEsol, then r²SCAN, then HSE06, 3 runs (207 to 208 atoms): 1,495 to 2,836 s each on 32 vCPUs (AMD EPYC).", "single points with a core hole in VASP, in PBEsol, then r²SCAN, then HSE06, 11 runs (207 to 208 atoms): 837 to 1,431 s each on 32 vCPUs (AMD EPYC, Intel Xeon).", "single points with a core hole in VASP, in PBEsol, then r²SCAN, 2 runs (207 atoms): 609 to 668 s each on 32 vCPUs (AMD EPYC)."]}